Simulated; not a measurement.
{"formula": "PaBr11", "space_group": "P-1", "property": "spin–orbit splittings at the band edges", "method": {"name": "r²SCAN with spin–orbit coupling", "program": "dft", "known_error": "In our tests on 11 semiconductors with no atom heavier than tellurium, r²SCAN's split-off energies were typically 5% under the measured ones (in Carrier and Wei, arXiv:cond-mat/0403409), while its gaps are usually too narrow, and its spin splittings have had only one test against measurement (Sakano et al., arXiv:1205.3005)."}, "notes": ["The bands, and so the gap, were made self-consistent with spin–orbit coupling, with no atom moved.", "The crystal has an inversion, which with time reversal keeps every level twofold, so no band's spins are split.", "Coordinates of k are in the reciprocal axes of the conventional cell.", "The remaining notes are on the crystal's structure and ground state.", "Few compounds of Pa have been made, so a missing competing phase is likelier than usual.", "Where empty 5f levels set the gap, that in r²SCAN+rVV10 can be far narrower than a hybrid functional's, and we haven't tested it against measurement."], "caution": "The crystal's structure or ground state is in some doubt; see the notes after the results.", "structure": {"cell": {"a": 7.16, "b": 7.524, "c": 8.421, "alpha": 93.13, "beta": 92.68, "gamma": 70.13}, "sites": [["Pa", "1a", 0, 0, 0], ["Br", "1g", 0, 0.5, 0.5], ["Br", "2i", 0.1367, 0.9335, 0.2994], ["Br", "2i", 0.2471, 0.1909, 0.9585], ["Br", "2i", 0.2817, 0.6586, 0.9], ["Br", "2i", 0.3375, 0.2595, 0.5729], ["Br", "2i", 0.4778, 0.7133, 0.6555]], "relaxed_in": "r²SCAN+rVV10", "starting_structure": "a guess, made by putting other elements into another crystal's structure, and relaxing or resizing it with learned potentials"}, "values": {"r²SCAN_gap_without_the_coupling_eV": 1.96, "r²SCAN_gap_with_the_coupling_eV": 1.86, "valence_top_at": "near k = (0.42, 0.1, 0.35)", "conduction_bottom_at": "near k = (0.17, 0.1, −0.31)", "valence_spin_splitting_meV": 0, "valence_spin_splitting_coefficient_α_eV_Å": 0, "conduction_spin_splitting_meV": 0, "conduction_spin_splitting_coefficient_α_eV_Å": 0}, "ground_state": {"method": "r²SCAN+rVV10", "program": "dft", "energy_above_hull_meV_per_atom": 15, "magnetic_order": "none"}, "notes_on_the_results": {"notes": ["Without the coupling, the conduction edge at the zone-boundary point k = (0, 0, 0.5) has three levels within 335 meV. With it, the second pair of levels there lies 225 meV higher than the first, and the third 400 meV higher. The closest fit to one threefold level has a split-off energy of 200 meV. That doesn't count as a value, since they may be unrelated f levels of Pa.", "Without the coupling, the valence edge isn't a threefold level that lies clear of the other bands, so it gets no split-off energy.", "The remaining notes are on the crystal's structure and ground state.", "The crystal's relaxation moved far from the starting structure."]}, "run_times": {"this_property": ["r²SCAN single point (12 atoms, 24 k-points): 8 s on 4 vCPUs (AMD EPYC).", "r²SCAN single point (12 atoms, 120 k-points): 7 s on 16 vCPUs (AMD EPYC).", "r²SCAN single point with band energies, 3 runs (12 atoms, 24 k-points): from 8 s (bands at 113 k-points) to 10 s (bands at 75 k-points) on 16 vCPUs (AMD EPYC), summing to 27 s.", "r²SCAN+SOC single point with band energies (12 atoms, 24 k-points, with a search for the band edges over many further k-points): 9 s on 16 vCPUs (AMD EPYC).", "Together these used 12 vCPU-minutes."]}}